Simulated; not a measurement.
{"formula": "CsKMn2Cl6", "space_group": "C2/c", "property": "magnetic ordering temperature, exchange couplings and magnons", "method": {"name": "r²SCAN+U+rVV10 (U = 1.7 eV on Mn) fit to collinear orders' energies, with a classical Monte Carlo", "program": "The DFT code and UppASD 6.0.2", "known_error": "On oxides and fluorides with a U it was mostly too low, and came within a quarter of the measured ordering temperature for 7 of 9 in our first test but only 1 of 11 in a second, where it gave 0.1 to 2 times the measured one, and it was far too high for a ferromagnetic iodide."}, "notes": ["These values belong to the calculated collinear order, which may well not be the real one, and another order would have others.", "The couplings are from the energies of collinear orders, with the relaxed crystal held. 14 runs were made, in cells of up to 40 atoms. The k-meshes have 9 to 18 points.", "The model leaves out anisotropy, which can hold a collinear order against a small gain.", "The Curie–Weiss temperature is much rougher than an ordering temperature, and can have the wrong sign where couplings compete.", "A coupling's neighbours are the number of such pairs that an atom of its first site has, on average.", "With the same couplings, quantum spins S would have mean-field and Curie–Weiss temperatures (S + 1)/S times as large as these classical ones.", "With a U the couplings and magnons may still be too strong. Classical spins order too low, which can hide that in the temperature.", "The remaining notes are on the crystal's structure and ground state.", "In our tests on five chlorides and bromides, the gap in r²SCAN with a U was up to 1.5 eV too narrow.", "r²SCAN+U+rVV10 can choose the wrong magnetic order, or give one to a crystal that really has none."], "caution": "Some of these results are doubtful; see the notes after them.", "structure": {"cell": {"a": 14.17, "b": 12.64, "c": 7.331, "beta": 103.79}, "sites": [["Cs", "4e", 0, 0.1844, 0.25], ["K", "4e", 0, 0.6042, 0.25], ["Mn", "8f", 0.2185, 0.092, 0.7577], ["Cl", "8f", 0.1132, 0.4148, 0.1573], ["Cl", "8f", 0.1417, 0.0284, 0.0027], ["Cl", "8f", 0.1617, 0.2612, 0.6684]], "relaxed_in": "r²SCAN+U+rVV10 (U = 1.7 eV on Mn)", "starting_structure": "a calculated one from the Alexandria database"}, "values": {"neel_temperature_K": null, "mean_field_temperature_K": 57, "curie_weiss_temperature_K": -57, "model_keeps_the_order": false, "magnon_bandwidth_meV": null, "mean_spins_with_what_they_induce_μB": {"Mn": 5.0}, "chief_couplings": [{"pair": "Mn–Mn", "distance_Å": 4.34, "neighbours": 2, "spins": "opposed", "J_meV": -7.28}, {"pair": "Mn–Mn", "distance_Å": 5.71, "neighbours": 1, "spins": "opposed", "J_meV": -0.1}, {"pair": "Mn–Mn", "distance_Å": 6.17, "neighbours": 1, "spins": "parallel", "J_meV": -0.07}, {"pair": "Mn–Mn", "distance_Å": 7.33, "neighbours": 2, "spins": "parallel", "J_meV": -0.06}]}, "ground_state": {"method": "r²SCAN+U+rVV10", "program": "dft", "energy_above_hull_meV_per_atom": 98, "magnetic_order": "antiferromagnetic"}, "notes_on_the_results": {"notes": ["They are fitted to E = −Σ J e·e over pairs of unit vectors, so a positive J favours parallel spins. There are 7 couplings, out to 7.3 Å, which take in those of longer bonds. Of the couplings, 3 are too small to tell from none, and taken as none. The fit misses the energies by 0.02 meV per spin, where those energies span 15 meV per spin.", "All of one atom's couplings add up to: Mn +14.5 meV. In such a sum each counts as positive where it favours this order. In the model, parallel spins lie 15 meV per spin above this order, with the structure held.", "Cooled in UppASD, the model ends in another collinear order, 0.07 meV per spin below this order. That gain is 0.9% of the cooled state's energy. In that state the Mn–Mn pairs at 6.17 Å that are parallel in this order have a mean cosine of −1.00.", "In a classical Monte Carlo (UppASD) the cooled state orders at 8.2 K, against 57 K in mean field. Since that state isn't the collinear order that was calculated, only the mean-field figure, which is nearly the same for both, is given as a value. Its couplings of over a twentieth of the strongest join the spins only into chains. The Monte Carlo's figure then rests on what little holds the order together, and on the shape of the sample that was simulated, so it isn't given as a value. Whether and where the real crystal orders would also depend on quantum fluctuations and on the anisotropy, which is left out."]}, "run_times": {"this_property": ["r²SCAN+U+rVV10 single point, 14 runs (spin-polarised): from 8 s to 37 s (both of those: 40 atoms, 12 k-points) on 16 vCPUs, summing to 5.2 min.", "UppASD, classical Heisenberg Monte Carlo temperature scan with the model's ground state (4 spins and 12 couplings per cell, supercells of some thousands of spins): 30 s on 16 vCPUs (AMD EPYC).", "Together these used 92 vCPU-minutes."]}}